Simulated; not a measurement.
{"formula": "Tl2TcI4Cl2", "space_group": "C2/m", "property": "effective masses", "method": {"name": "r²SCAN+rVV10 without spin–orbit coupling or phonons, as the bare bands' conductivity masses, averaged over each edge's carriers at 300 K", "program": "The DFT code and BoltzTraP2 26.3.1", "known_error": "We have no test on magnets, whose masses depend strongly on the functional."}, "notes": ["A carrier's mass is the harmonic mean over directions.", "The distance to the next band is the least at one k-point, among the states within 0.1 eV of the edge.", "Spin–orbit coupling on its heavy atoms can change the masses markedly.", "The moments are held in their order, which a real crystal may have lost at 300 K. Another order, even of nearly the same energy, can halve or double a heavy mass.", "Values are capped at 50 mₑ. A heavier mass is only rough, and the interpolation's noise can make it far too light.", "The remaining notes are on the crystal's structure and ground state.", "Without a U, the gap in r²SCAN+rVV10 of a compound with moments on an open d shell can be several times too narrow.", "r²SCAN+rVV10 can choose the wrong magnetic order, or give one to a crystal that really has none."], "values": {"electron_mass_mₑ": 1.2, "electron_masses_by_direction_mₑ": {"along b": 0.8, "at 8° from c": 1.1, "at 8° from the normal to the bc plane": 3.0}, "electron_density_of_states_mass_mₑ": 1.2, "effective_density_of_conduction_states_at_300_K_per_cm3": 3.1e+19, "distance_to_the_next_conduction_band_of_its_spin_eV": 0.36, "hole_mass_mₑ": 0.88, "hole_masses_by_direction_mₑ": {"along b": 0.54, "along c": 0.66, "normal to the bc plane": "over 50"}, "hole_density_of_states_mass_mₑ": 1.6, "effective_density_of_valence_states_at_300_K_per_cm3": 5.3e+19, "distance_to_the_next_valence_band_of_its_spin_eV": 0.08}, "structure": {"cell": {"a": 12.304, "b": 7.854, "c": 7.912, "beta": 129.32}, "sites": [["Tl", "4i", 0.2503, 0, 0.7035], ["Tc", "2a", 0, 0, 0], ["I", "8j", 0.0288, 0.2451, 0.7857], ["Cl", "4i", 0.244, 0, 0.2853]], "relaxed_in": "r²SCAN+rVV10", "starting_structure": "a calculated one from the Alexandria database"}, "ground_state": {"method": "r²SCAN+rVV10", "program": "dft", "energy_above_hull_meV_per_atom": 0, "magnetic_order": "antiferromagnetic"}, "notes_on_the_results": {"notes": ["Holes: 0.54 mₑ along b, 0.66 along c and 69 normal to the bc plane, with a harmonic mean of 0.88. Their density-of-states mass, with all bands and valleys, is 1.64 mₑ. At the edge's own wavevector, the next band of its spin lies 0.12 eV lower. Among the states within 0.1 eV of the edge, that vertical distance falls to about 0.08 eV.", "The magnetic cell is twice as large as the crystal's primitive cell. That folds the bands, so the next band can be the same one, brought from another wavevector."]}, "run_times": {"this_property": ["r²SCAN+rVV10 single point with band energies, 5 runs (18 atoms, 64 k-points, spin-polarised): from 54 s (bands at 33 k-points) to 2.4 min (bands at 320 k-points) on 16 vCPUs (Intel Xeon), summing to 10 min.", "BoltzTraP2, band interpolation and Boltzmann transport (18 atoms, 18 bands, 477 irreducible k-points): 9 s on 4 vCPUs (AMD EPYC).", "Together these used 2.7 vCPU-hours."]}}